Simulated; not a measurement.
{"material": "amorphous Al₅₂Si₂₈Hf₂₀ oxide", "family": "amorphous high-κ oxides", "design": {"base": "Al", "second": "Hf", "second_percent": 20, "third": "Si", "third_percent": 28, "fourth": null, "fourth_percent": 0, "nitrogen": 0}, "nominal_atomic_percent": {"Al": 18.98, "Hf": 7.3, "O": 63.5, "Si": 10.22}, "method": "One cell of this glass, which learned potentials quenched from the melt and DFT then relaxed. One cell's values scatter about the glass's. Springs kept the hot anions from pairing. So fast a quench leaves more disorder than a real glass has, and the composition may really crystallise or unmix. VASP then calculated the cells in r²SCAN+rVV10 at one k-point, without spin. A cell counts as relaxed if no force is over 0.15 eV/Å. A learned potential proposes how the ions follow a strain or a field, and directions in which it slides are pinned. That can leave one cell's modulus a fifth too high. The moduli are Voigt's averages, an upper bound. Neighbours are counted within 1.32 times the cation's usual distance to its three nearest anions, and their means are over the cations. The mean bond length averages each kind of bond's median. The formation energy is from the elements' crystals and molecules, whose runs had their own cutoff and k-meshes, with no correction. The electrons' responses are plain r²SCAN's. The spectrum is of independent electrons on a finer mesh, with the empty bands raised by HSE06's shift. Tauc's line is fitted where α is 30,000 to 200,000 per cm, and no gap is given where it ends well below the cells' lowest transitions. The index is at 633 nm, from ε∞ in a finite field, with that spectrum's dispersion.", "check_against_measurements": {"summary": "Against measurements on dense films and bulk glasses of oxides and oxynitrides, this method's mean error, and its root-mean-square error in a change, were: density 1% low and 5% (45 cases); Young's modulus 18% low and 21% (29 cases); index 1% high and 3% (34 cases); dielectric constant κ 3% low and 37% (76 cases); Tauc gap 13% low and 23% (31 cases, and 1 with no value). Over amorphous materials of all sorts, they were 1% high and 2% for 50 bond lengths, and 1% high and 13% for 53 coordination numbers. No formation energy or thermal conductivity was compared.", "properties": {"density": {"bar": "met", "least_change_taken_as_resolved": "12%"}, "Young's modulus": {"bar": "missed, with an error in a change of 21% (23% among films), against a bar of 11% and 64% for predicting no change", "least_change_taken_as_resolved": "26%"}, "refractive index": {"bar": "missed, with an error in a change of 4.1% among films, against a bar of 3.5% and 19% for predicting no change", "least_change_taken_as_resolved": "7%"}, "dielectric constant κ": {"bar": "missed, with an error in a change of 37% (45% among films), against a bar of 15% and 90% for predicting no change", "least_change_taken_as_resolved": "57%"}, "Tauc gap": {"bar": "missed, with an error in a change of 23%, against a bar of 9% and 39% for predicting no change", "least_change_taken_as_resolved": "26%"}, "mean bond length": {"bar": "missed, with an error in a change of 2.7% among films, against a bar of 2% and 22% for predicting no change", "least_change_taken_as_resolved": "4%"}, "mean coordination number": {"bar": "missed, with an error in a change of 13% (15% among films), against a bar of 10% and 69% for predicting no change", "least_change_taken_as_resolved": "17%"}}}, "atoms_in_the_cell": {"Al": 20, "Hf": 7, "O": 64, "Si": 10}, "density_g_per_cm3": 3.966, "youngs_modulus_gpa": 109.204, "mean_coordination": 4.649, "mean_bond_length_angstrom": 1.823, "formation_energy_ev_per_atom": -3.204, "static_dielectric_constant": 7.206, "refractive_index": 1.661, "tauc_gap_ev": 6.106, "bulk_modulus_gpa": 85.019, "shear_modulus_gpa": 42.461, "electronic_dielectric_constant": 2.711, "hse06_gap_between_levels_at_gamma_ev": 5.692, "failures": [], "structure_from_the_learned_potential": {"cubic_cell_side_angstrom": 10.922, "positions_angstrom": {"Al": [[8.627, 7.539, 10.785], [2.049, 6.886, 3.511], [4.033, 3.87, 8.776], [7.152, 2.756, 4.695], [0.993, 1.994, 9.477], [4.902, 7.398, 3.554], [4.209, 3.059, 4.143], [7.966, 10.802, 0.063], [5.934, 9.924, 1.705], [6.467, 1.634, 2.444], [10.617, 1.671, 1.388], [8.711, 10.861, 3.208], [10.455, 10.25, 10.131], [5.444, 6.9, 8.018], [8.343, 6.453, 7.766], [3.122, 4.862, 5.816], [2.291, 6.402, 8.131], [1.723, 3.729, 3.304], [1.183, 4.607, 10.399], [6.216, 5.664, 5.284]], "Hf": [[1.157, 7.897, 10.889], [7.786, 5.478, 2.667], [6.469, 5.277, 10.519], [3.158, 8.199, 5.972], [3.303, 2.735, 0.539], [3.772, 10.547, 3.876], [5.035, 1.073, 6.76]], "O": [[0.555, 2.453, 3.1], [9.402, 2.92, 1.405], [4.206, 1.406, 4.829], [10.865, 3.531, 9.325], [7.55, 4.496, 4.656], [7.865, 1.488, 3.569], [2.705, 4.897, 0.656], [9.044, 2.461, 7.755], [9.225, 4.988, 7.798], [1.292, 9.986, 0.024], [2.381, 3.392, 9.628], [9.593, 6.07, 2.857], [9.049, 9.909, 4.6], [7.679, 10.215, 1.925], [5.845, 2.956, 3.4], [8.204, 3.66, 9.963], [7.596, 6.651, 1.012], [2.699, 8.562, 4.021], [5.46, 10.769, 8.271], [5.143, 6.055, 0.745], [0.128, 9.548, 6.452], [8.858, 9.261, 10.447], [1.333, 7.539, 7.184], [1.961, 0.281, 3.619], [3.442, 0.744, 0.503], [4.871, 3.467, 10.454], [3.753, 7.332, 7.753], [4.793, 4.552, 5.242], [5.26, 5.335, 8.854], [0.171, 8.815, 9.114], [2.516, 3.554, 4.853], [7.848, 6.529, 9.479], [2.892, 4.865, 7.558], [9.471, 7.671, 7.344], [7.15, 4.111, 1.245], [3.267, 3.132, 2.537], [6.775, 6.383, 6.864], [6.425, 6.515, 3.657], [6.126, 10.037, 10.866], [5.025, 8.941, 2.8], [1.099, 2.118, 0.386], [3.634, 6.407, 2.724], [1.029, 7.402, 2.069], [7.936, 0.634, 9.368], [3.037, 7.497, 0.367], [10.793, 0.878, 5.272], [10.247, 7.197, 0.478], [2.184, 0.756, 9.102], [4.007, 10.042, 5.825], [3.71, 9.611, 9.824], [4.843, 7.322, 5.322], [6.655, 1.891, 6.086], [4.338, 2.585, 7.666], [5.225, 0.427, 2.493], [2.399, 6.342, 5.2], [8.89, 10.903, 6.987], [10.561, 0.726, 8.916], [0.118, 4.903, 0.807], [7.17, 1.622, 0.78], [10.381, 0.376, 2.732], [5.89, 8.252, 8.984], [1.081, 5.335, 3.131], [1.368, 6.219, 9.589], [9.722, 0.482, 0.375]], "Si": [[9.021, 0.936, 8.271], [5.314, 9.681, 9.43], [8.092, 2.954, 0.546], [2.682, 10.765, 10.316], [10.911, 6.06, 1.913], [10.885, 8.359, 7.546], [0.545, 0.978, 3.813], [9.357, 3.716, 8.696], [3.597, 6.179, 1.069], [9.907, 10.507, 5.809]]}}, "structure_relaxed_by_dft": {"cubic_cell_side_angstrom": 10.901, "positions_angstrom": {"Al": [[8.601, 7.518, 10.763], [2.031, 6.885, 3.515], [4.035, 3.859, 8.754], [7.151, 2.743, 4.696], [0.996, 1.994, 9.448], [4.886, 7.375, 3.552], [4.2, 3.052, 4.139], [7.944, 10.785, 0.067], [5.919, 9.893, 1.701], [6.46, 1.627, 2.441], [10.599, 1.69, 1.388], [8.703, 10.827, 3.197], [10.426, 10.242, 10.121], [5.444, 6.886, 7.994], [8.335, 6.454, 7.738], [3.111, 4.845, 5.813], [2.293, 6.391, 8.121], [1.716, 3.734, 3.299], [1.187, 4.599, 10.376], [6.196, 5.663, 5.266]], "Hf": [[1.144, 7.889, 10.879], [7.766, 5.442, 2.661], [6.452, 5.258, 10.496], [3.143, 8.185, 5.975], [3.303, 2.732, 0.539], [3.766, 10.518, 3.863], [5.017, 1.056, 6.735]], "O": [[0.549, 2.459, 3.08], [9.373, 2.933, 1.421], [4.189, 1.399, 4.816], [10.853, 3.527, 9.298], [7.538, 4.484, 4.649], [7.859, 1.472, 3.563], [2.703, 4.883, 0.65], [9.02, 2.46, 7.724], [9.231, 4.996, 7.772], [1.284, 9.975, 0.035], [2.389, 3.385, 9.608], [9.564, 6.056, 2.859], [9.048, 9.867, 4.585], [7.66, 10.193, 1.922], [5.839, 2.942, 3.404], [8.201, 3.657, 9.937], [7.58, 6.617, 1.003], [2.689, 8.555, 4.02], [5.444, 10.751, 8.264], [5.134, 6.047, 0.752], [0.155, 9.55, 6.436], [8.85, 9.244, 10.444], [1.342, 7.536, 7.182], [1.955, 0.291, 3.61], [3.44, 0.738, 0.504], [4.878, 3.456, 10.428], [3.753, 7.317, 7.744], [4.779, 4.539, 5.229], [5.248, 5.324, 8.83], [0.178, 8.815, 9.099], [2.501, 3.539, 4.85], [7.839, 6.515, 9.45], [2.889, 4.854, 7.552], [9.459, 7.677, 7.319], [7.112, 4.086, 1.239], [3.262, 3.141, 2.533], [6.77, 6.367, 6.845], [6.399, 6.487, 3.63], [6.112, 10.018, 10.847], [5.002, 8.912, 2.786], [1.103, 2.121, 0.38], [3.612, 6.394, 2.731], [1.018, 7.402, 2.068], [7.911, 0.639, 9.352], [3.02, 7.493, 0.379], [10.754, 0.899, 5.259], [10.217, 7.162, 0.483], [2.18, 0.747, 9.073], [4.023, 10.014, 5.81], [3.697, 9.578, 9.808], [4.839, 7.293, 5.319], [6.654, 1.863, 6.077], [4.332, 2.583, 7.636], [5.219, 0.42, 2.494], [2.396, 6.331, 5.199], [8.876, 10.864, 6.978], [10.537, 0.734, 8.901], [0.129, 4.882, 0.81], [7.159, 1.608, 0.777], [10.365, 0.375, 2.717], [5.885, 8.229, 8.975], [1.073, 5.337, 3.128], [1.367, 6.213, 9.575], [9.694, 0.509, 0.374]], "Si": [[8.994, 0.937, 8.25], [5.301, 9.657, 9.415], [8.074, 2.947, 0.538], [2.675, 10.74, 10.295], [10.876, 6.055, 1.904], [10.875, 8.36, 7.531], [0.541, 0.986, 3.801], [9.347, 3.716, 8.664], [3.587, 6.169, 1.078], [9.893, 10.488, 5.794]]}}, "run_times": ["melt and quench on the learned potential PET-MAD-S 1.6 (with VASP's single points, to correct its pressure), 6 runs (96 to 104 atoms): 6,635 to 9,510 s each on 4 vCPUs (AMD EPYC).", "r²SCAN+rVV10 relaxation in VASP, 6 runs (96 to 104 atoms): 324 to 942 s each on 16 vCPUs (AMD EPYC, Intel Xeon).", "r²SCAN response to a field in VASP, 4 runs (96 to 104 atoms): 643 to 2,367 s each on 16 vCPUs (AMD EPYC, Intel Xeon).", "r²SCAN+rVV10 force constants in VASP, 4 runs (96 to 104 atoms): 405 to 1,163 s each on 16 vCPUs (AMD EPYC).", "r²SCAN+rVV10 elastic constants in VASP, 6 runs (96 to 104 atoms): 676 to 1,514 s each on 16 vCPUs (AMD EPYC).", "HSE06 levels in VASP, 4 runs (96 to 104 atoms): 97 to 284 s each on 16 vCPUs (AMD EPYC, Intel Xeon).", "r²SCAN optical spectrum in VASP, 4 runs (96 to 104 atoms): 398 to 632 s each on 16 vCPUs (AMD EPYC, Intel Xeon)."]}